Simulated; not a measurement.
{"film": "amorphous In–Ga–Zn oxide (In:Ga:Zn = 2:1:3)", "defect": "an oxygen vacancy", "method": "Plane-wave PAW DFT in VASP 6.6.1, with the potentials In_d, Ga_d_GW, Zn, O and H, at 450 eV, in a periodic amorphous cell of about 72 metal atoms, made self-consistent at the one k-point (¼, ¼, ¼). Each run begins with a rough one in PBEsol, which in a charged cell gives a BRMIX warning, as it starts from neutral atoms. Every run is a single point at a structure that r²SCAN relaxed in our DFT code, in a cell that a learned potential had quenched. A defect's structure is a minimum from a search about one site. It needn't be the lowest there, nor its charge the stable one. The cell has one defect for about 100 O, and a uniform background cancels any charge. Its O are matched to the perfect film's by the least movement, which also names any vacant site, and a distance from the defect is from the nearest of that site and its H. The O K edge is the absorption of X-rays by one O's 1s electron, in the dipole approximation, as the mean of three polarisations. The cell is made self-consistent, without spin, with a whole 1s electron or half of one taken from that O and from the cell, in the meta-GGA r²SCAN or LAK. With that density held, the empty levels are found at four special k-points. A line's energy is its level, plus the cost in total energy of the whole hole in the same functional, plus one constant for each method, which puts crystalline ZnO's highest peak at 537.6 eV, the median of seven published spectra, which span 1.1 eV. Lines are Gaussians, 1 eV wide at half height, and there are no vibrations or excitations of a second electron. Everything is for 528 to 548 eV. The edge is where the cross-section first reaches 0.25 Mb, the mean energy is weighted by it, and a peak is a maximum that stands out by 3% of the highest. An initial-state shift is the depth of r²SCAN's 1s level with no hole, less the mean in the perfect cell. For that, the levels of the half of the atoms that lie furthest from the defect are aligned with the perfect cell's. The O is the hydroxyl's, or at a vacancy the one within 4 Å whose level the vacancy changes most, up or down. It's compared with the O at the same site of the perfect film. A film's spectrum would be the mean over all its O. The initial-state shifts aren't corrected for the charged defect's periodic images or background. In, Ga and Zn count as bonded to O within 2.65, 2.35 and 2.5 Å, and to H within 2.45, 2.2 and 2.25, and H to O within 1.3.", "film's_making": "The film is modelled by 7 cubic, periodic and stoichiometric cells of 162 atoms, with no surface and no hydrogen of their own. A learned potential cooled each from a melt, at 10 K/ps from 1,900 to 700 K, at no pressure. 3 more of this film's cells were dropped for beginning to crystallise. r²SCAN relaxed the cells to zero pressure, though a cube keeps a shear stress of about 1 GPa, and aged them: it put a vacancy (neutral, and +2) or a proton at each O, or a hydride beside each metal atom, relaxed, undid that and relaxed again, and kept any form that was over 0.04 eV lower with no O–O or metal–metal bond. A wider search can still find lower ones. A sputtered or ALD film isn't made so, and its structure may differ.", "known_errors": "At three sites in r²SCAN with a whole hole, a 3×3×3 mesh in place of the four k-points changed the cross-section by 1% on average, and moved the edge and peaks by at most 0.1 eV, though a faint peak can come or go. No larger cell was tried, and no second code has repeated a spectrum.", "lab_check": "Six measured peaks of crystalline β-Ga₂O₃, In₂O₃ and Mg(OH)₂ were compared with our nearest ones. On the scale that we had fixed beforehand, from the highest peaks of ZnO and MgO, r²SCAN's with a whole hole were 1.0 eV off on average, or 30% of the peaks' spacing, which misses our bar of 15%. That matched different peaks of MgO, so after seeing the spectra we set the scale here on ZnO alone. On it the miss is 0.5 eV (15%) with a whole hole in either functional, which is no fresh test. Half a hole does as well on the oxides, but gives no separate first peak in the hydroxide. The heights weren't checked, and we found no measured spectrum of a film like these or of a defect.", "series": "O K edges: oxygen vacancies in amorphous In–Ga–Zn oxide (In:Ga:Zn = 2:1:3)", "cell": {"name": "cell 6, site 148", "atoms_with_no_defect": "In24 Ga12 Zn36 O90", "side_Å": 12.56, "film's_density_g/cm³": 6.06}, "charge": "+2", "metals_about_the_vacant_site_in_the_perfect_film": "In3Zn", "atoms_within_4_Å_of_the_defect_or_described_below,_by_their_numbers_in_this_cell,_xyz_in_Å": "the vacant site: 0.00 0.00 0.00; O 84: -1.22 -1.59 0.59; Zn 57: 0.64 -1.93 0.66; In 2: 1.85 0.80 0.78; O 125: 1.70 0.61 -1.34; O 130: -0.80 1.23 1.74; In 6: -2.25 0.16 0.77; In 4: 0.01 1.19 -2.35; O 158: -1.26 -0.35 -2.58; O 75: 2.65 -1.24 0.54; O 76: -0.62 2.86 -1.30; O 74: 1.49 2.85 0.80; O 73: -3.11 1.09 -0.90; In 5: -0.47 3.32 1.11; O 147: 1.01 -3.43 -0.49; O 103: 1.02 -2.49 2.50; O 90: 2.13 0.91 2.88; Zn 46: -3.09 -0.51 -2.18; Zn 68: -0.87 0.78 3.67; Ga 24: 2.98 0.17 -2.65", "about_this_form": ["The film doesn't go back once this defect is undone, so its changes include a lasting rearrangement."], "O": "atom 130", "is": "the most changed O within 4 Å", "neighbours_(and_how_many_O_each_metal_has)": "Zn at 1.98 Å (4 O), In at 2.05 Å (4 O), In at 2.22 Å (6 O)", "from_the_defect_Å": 2.28, "in_the_perfect_film": "Zn at 1.97 Å (4 O), In at 2.03 Å (5 O), In at 2.13 Å (6 O)", "moved_from_there_Å": 0.66, "initial-state_shift_in_r²SCAN_eV": 0.64, "of_which_the_change_from_the_perfect_film_eV": 1.0, "absorption_in_the_perfect_film": {"cross-section_in_Mb_at_every_0.5_eV_from_528_eV": {"r²SCAN, whole hole": "0.00 0.00 0.00 0.00 0.02 0.07 0.17 0.35 0.52 0.66 0.81 0.99 1.09 0.91 0.70 0.62 0.56 0.50 0.51 0.54 0.53 0.57 0.62 0.62 0.57 0.51 0.44 0.37 0.34 0.34 0.35 0.34 0.29 0.27 0.31 0.37 0.40 0.43 0.47 0.52 0.54", "r²SCAN, half a hole": "0.00 0.00 0.00 0.01 0.05 0.12 0.24 0.37 0.49 0.60 0.74 1.03 1.20 1.07 0.90 0.81 0.72 0.65 0.65 0.63 0.64 0.67 0.73 0.74 0.72 0.65 0.56 0.47 0.42 0.42 0.42 0.36 0.31 0.33 0.38 0.40 0.42 0.46 0.51 0.55 0.59", "LAK, whole hole": "0.00 0.00 0.00 0.00 0.03 0.08 0.19 0.36 0.53 0.68 0.84 1.02 1.10 0.89 0.67 0.57 0.51 0.47 0.48 0.52 0.50 0.54 0.59 0.60 0.55 0.50 0.43 0.37 0.34 0.33 0.34 0.33 0.28 0.26 0.30 0.37 0.40 0.43 0.48 0.52 0.53"}, "peaks_in_eV_(and_Mb)": {"r²SCAN, whole hole": "533.9 (1.10), 539.3 (0.63)", "r²SCAN, half a hole": "534.0 (1.20), 539.5 (0.74)", "LAK, whole hole": "533.9 (1.11), 539.3 (0.61)"}, "edge_eV": {"r²SCAN, whole hole": 531.23, "r²SCAN, half a hole": 531.05, "LAK, whole hole": 531.2}, "mean_energy_eV": {"r²SCAN, whole hole": 538.41, "r²SCAN, half a hole": 538.45, "LAK, whole hole": 538.37}}, "absorption_with_the_defect": {"cross-section_in_Mb_at_every_0.5_eV_from_528_eV": {"r²SCAN, whole hole": "0.00 0.00 0.00 0.00 0.02 0.10 0.21 0.41 0.74 0.84 0.77 0.81 1.02 1.11 0.85 0.59 0.49 0.44 0.41 0.43 0.52 0.58 0.57 0.58 0.59 0.54 0.46 0.38 0.34 0.32 0.31 0.29 0.32 0.38 0.41 0.42 0.42 0.39 0.38 0.38 0.36", "r²SCAN, half a hole": "0.00 0.00 0.00 0.01 0.04 0.12 0.28 0.57 0.83 0.85 0.77 0.81 1.10 1.27 1.07 0.80 0.68 0.59 0.53 0.57 0.65 0.66 0.68 0.73 0.73 0.65 0.55 0.47 0.43 0.39 0.35 0.35 0.40 0.44 0.46 0.47 0.44 0.43 0.42 0.39 0.40", "LAK, whole hole": "0.00 0.00 0.00 0.00 0.04 0.14 0.23 0.46 0.77 0.83 0.76 0.82 1.02 1.07 0.80 0.56 0.46 0.41 0.38 0.41 0.49 0.55 0.56 0.56 0.56 0.52 0.45 0.39 0.34 0.32 0.31 0.29 0.32 0.38 0.41 0.41 0.40 0.38 0.37 0.37 0.35"}, "peaks_in_eV_(and_Mb)": {"r²SCAN, whole hole": "532.4 (0.84), 534.3 (1.12), 539.9 (0.59), 545.7 (0.42)", "r²SCAN, half a hole": "532.3 (0.87), 534.4 (1.28), 539.8 (0.74), 545.4 (0.47)", "LAK, whole hole": "532.3 (0.83), 534.3 (1.10), 539.8 (0.57), 545.2 (0.41)"}, "edge_eV": {"r²SCAN, whole hole": 531.15, "r²SCAN, half a hole": 530.94, "LAK, whole hole": 531.07}, "mean_energy_eV": {"r²SCAN, whole hole": 538.17, "r²SCAN, half a hole": 538.15, "LAK, whole hole": 538.11}}, "change_from_the_perfect_film_eV": {"edge": {"r²SCAN, whole hole": -0.08, "r²SCAN, half a hole": -0.11, "LAK, whole hole": -0.12}, "mean energy": {"r²SCAN, whole hole": -0.23, "r²SCAN, half a hole": -0.3, "LAK, whole hole": -0.26}}, "run_times": ["r²SCAN ground state, with core levels and field gradients, in VASP, 2 runs (161 to 162 atoms): 381 to 612 s each on 16 vCPUs (AMD EPYC, Intel Xeon).", "r²SCAN single point with a core hole, and its absorption at that density, in VASP, 2 runs (161 to 162 atoms): 2,101 to 3,847 s each on 16 vCPUs (AMD EPYC).", "r²SCAN single point with half a core hole, and its absorption at that density, in VASP, 2 runs (161 to 162 atoms): 1,313 to 1,595 s each on 16 vCPUs (AMD EPYC, Intel Xeon).", "LAK single point with a core hole, and its absorption at that density, in VASP, 2 runs (161 to 162 atoms): 1,729 to 1,874 s each on 16 vCPUs (Intel Xeon).", "LAK ground state, with core levels and field gradients, in VASP, 2 runs (161 to 162 atoms): 703 to 877 s each on 16 vCPUs (AMD EPYC, Intel Xeon)."]}